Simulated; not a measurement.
{"formula": "Ga4SnTe7", "space_group": "Pmn2_1", "property": "effective masses", "method": {"name": "r²SCAN+rVV10 without spin–orbit coupling or phonons, as the bare bands' conductivity masses, averaged over each edge's carriers at 300 K", "program": "The DFT code and BoltzTraP2 26.3.1", "known_error": "In our tests against HSE06 with spin–orbit coupling, r²SCAN's mean masses were 8% off for the electrons of 12 semiconductors and 13% off for the holes of nine, which were mostly too light."}, "notes": ["A carrier's mass is the harmonic mean over directions.", "The distance to the next band is the least at one k-point, among the states within 0.1 eV of the edge.", "Spin–orbit coupling on its heavy atoms can change the masses markedly.", "Coordinates of k are in the reciprocal axes of the conventional cell.", "The remaining notes are on the crystal's structure and ground state.", "Without spin–orbit coupling, a narrow gap in r²SCAN+rVV10 of a compound of Sb, Te, Hg or Tl can be too wide as well as too narrow."], "caution": "The crystal's structure or ground state is in some doubt; see the notes after the results.", "structure": {"cell": {"a": 16.445, "b": 7.137, "c": 6.787}, "sites": [["Ga", "4b", 0.1252, 0.1621, 0], ["Ga", "4b", 0.2477, 0.6776, 0.0055], ["Sn", "2a", 0, 0.4601, 0.5437], ["Te", "2a", 0, 0.3727, 0.1033], ["Te", "4b", 0.1164, 0.8264, 0.135], ["Te", "4b", 0.1167, 0.1521, 0.6086], ["Te", "4b", 0.2364, 0.6772, 0.6134]], "relaxed_in": "r²SCAN+rVV10", "starting_structure": "a calculated one from the Alexandria database"}, "values": {"electron_mass_mₑ": 0.71, "electron_masses_by_direction_mₑ": {"along b": 0.36, "along a": 0.96, "along c": 2.4}, "electron_density_of_states_mass_mₑ": 0.86, "effective_density_of_conduction_states_at_300_K_per_cm3": 2e+19, "conduction_bottom_at": "zone-boundary point k = (0, 0.5, 0)", "distance_to_the_next_conduction_band_eV": 0.17, "hole_mass_mₑ": 1.3, "hole_masses_by_direction_mₑ": {"along c": 0.77, "along a": 1.0, "along b": 9.9}, "hole_density_of_states_mass_mₑ": 2.5, "effective_density_of_valence_states_at_300_K_per_cm3": 9.8e+19, "valence_top_at": "near k = (0, 0.32, 0)", "distance_to_the_next_valence_band_eV": 0.0}, "ground_state": {"method": "r²SCAN+rVV10", "program": "dft", "energy_above_hull_meV_per_atom": 33, "magnetic_order": "none"}, "notes_on_the_results": {"notes": ["The valence band comes within 0.02 eV of its top at the zone-boundary point k = (0, 0.5, 0) too.", "The remaining notes are on the crystal's structure and ground state.", "Another structure of this formula, one built by analogy with a form of Ga₄SnSe₇, in space group Pc, lies 19 meV per atom below the crystal."]}, "run_times": {"this_property": ["r²SCAN+rVV10 single point with band energies, 6 runs (24 atoms, 18 k-points): from 19 s (bands at 24 k-points) to 8.9 min (bands at 320 k-points) on 16 vCPUs, summing to 27 min.", "r²SCAN+rVV10 single point with band energies (24 atoms, 18 k-points, bands at 1 k-point): 34 s on 4 vCPUs (AMD EPYC).", "BoltzTraP2, band interpolation and Boltzmann transport (24 atoms, 8 bands, 559 irreducible k-points): 9 s on 4 vCPUs (Intel Xeon).", "Together these used 7.3 vCPU-hours."]}}